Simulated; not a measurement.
{"material": "monolayer MoSe₂ on Bi(0001)", "family": "contacts to monolayer semiconductors", "design": {"channel": "MoSe2", "contact": "Bi", "face": null}, "system": "monolayer MoSe₂ on Bi(0001)", "channel": "MoSe₂", "contact": "Bi", "contact_structure": "arsenic type", "contact_face": "(0001)", "method": "One unstrained sheet on a slab of the contact, relaxed in r²SCAN+rVV10 by our DFT code, with 0.1 eV of Gaussian smearing, from a structure that the learned potential PET-MAD had chosen and relaxed. The free sheet's HSE06 band edges, with spin–orbit shifts from r²SCAN in VASP, are placed by the electrostatic potential at the sheet's innermost atoms. The values are the cells' weighted mean.", "check_against_measurements": {"summary": "Against published spectra of 18 monolayers on clean conductors (such as those of Bruix et al.), hole barriers were 0.20 eV off (root mean square, and 0.64 at worst), and the change from one channel to another 0.13 eV off, while three monolayer transistors' electron barriers (Xing et al. and Liu et al.) were 0.16 to 0.63 eV under the calculated ones. The change from one contact to another is much less sure: in those spectra it was 0.23 eV off, no better than predicting no change (0.20), and in devices, mostly of thicker flakes that were calculated as one sheet, it was 0.34 eV off against 0.42, a gain that rests on one laboratory's series, with only 5 of 14 large calculated changes measured at half their size or more. One more measured contact gave no result, as its relaxation didn't settle. A later comparison, with one spectrum each of MoSSe, WSSe, PtTe₂, phosphorene, arsenene and PbI₂ (such as that of Sakano et al.), was worse: their hole barriers were 0.38 eV off (0.73 for phosphorene), and a change of channel 0.41 eV, against 0.73 for predicting none. Beyond those, only the dichalcogenides of Mo and W, PtSe₂, InSe and GaSe were compared. The other properties, the metallic compounds and most of the other contacts weren't.", "properties": {"electron barrier": {"bar": "missed, with an error of 0.23 eV in a change of contact in spectra, against 0.20 for predicting no change, though it met the bar in devices and, over all the spectra, for a change of channel", "least_change_taken_as_resolved": "0.45 eV"}, "hole barrier": {"bar": "missed, with an error of 0.23 eV in a change of contact in spectra, against 0.20 for predicting no change, though it met the bar in devices and, over all the spectra, for a change of channel", "least_change_taken_as_resolved": "0.45 eV"}}, "failed": {"a barrier's change between two contacts, against spectra": "an error in a change of 0.23 eV, against a bar of 0.40 and 0.20 for predicting no change, though it beat that against devices"}}, "limits": "This is an ideal, clean and static contact to an undoped sheet, unlike a metal that is evaporated straight onto one. The free sheet's edges are moved rigidly, which leaves out the contact's screening of the gap and the mixing of their states. Barriers read from transistors can be far lower. Only pure Fe, Co and Ni have spin, and no charge density wave is looked for. The sheet can shift one thin slab's work function by up to about 0.3 eV.", "definitions": "The electron barrier is the sheet's conduction edge less the Fermi level, and the hole barrier the Fermi level less its valence edge. The spacing is between the two facing planes of atoms. The work of separation parts the two without letting either relax.", "free_sheet": {"structure": "2H", "lattice_A": [3.304, 3.304], "ionisation_energy_eV": 5.622, "electron_affinity_eV": 3.817}, "values": {"electron_barrier_eV": 0.272, "hole_barrier_eV": 1.533, "work_function_of_slab_underside_eV": 4.035, "vacuum_level_change_on_adding_sheet_eV": 0.058, "rigid_work_of_separation_J_per_m2": 0.291, "spacing_between_outer_planes_A": 3.333}, "cells": [{"contact_thickness": "6 planes", "contact_strains": [-0.0039, -0.0039], "area_A2": 122.88, "weight": 0.5, "values": {"electron_barrier_eV": 0.264, "hole_barrier_eV": 1.541, "work_function_of_slab_underside_eV": 4.021, "vacuum_level_change_on_adding_sheet_eV": 0.064, "rigid_work_of_separation_J_per_m2": 0.29, "spacing_between_outer_planes_A": 3.34}, "largest_force_eV_per_A": 0.008, "structure_from_learned_potential": {"cell_A": [[-3.304, 11.444, 0.0], [-8.259, -8.583, 0.0], [0.0, 0.0, 30.717]], "symbols": ["Mo", "Se", "Se", "Mo", "Se", "Se", "Mo", "Se", "Se", "Mo", "Se", "Se", "Mo", "Se", "Se", "Mo", "Se", "Se", "Mo", "Se", "Se", "Mo", "Se", "Se", "Mo", "Se", "Se", "Mo", "Se", "Se", "Mo", "Se", "Se", "Mo", "Se", "Se", "Mo", "Se", "Se", "Bi", "Bi", "Bi", "Bi", "Bi", "Bi", "Bi", "Bi", "Bi", "Bi", "Bi", "Bi", "Bi", "Bi", "Bi", "Bi", "Bi", "Bi", "Bi", "Bi", "Bi", "Bi", "Bi", "Bi", "Bi", "Bi", "Bi", "Bi", "Bi", "Bi", "Bi", "Bi", "Bi", "Bi", "Bi", "Bi", "Bi", "Bi", "Bi", "Bi", "Bi", "Bi"], "positions_A": [[-14.168, -3.614, 22.05], [-14.152, -1.704, 23.706], [-14.182, -1.712, 20.403], [-15.816, -0.75, 22.063], [-15.815, 1.173, 23.691], [-15.815, 1.135, 20.381], [-17.468, 2.111, 22.021], [-17.467, 4.019, 23.672], [-17.475, 4.017, 20.36], [-12.514, -0.753, 22.024], [-12.514, 1.158, 23.672], [-12.516, 1.151, 20.359], [-14.165, 2.111, 22.016], [-14.17, 4.018, 23.669], [-14.162, 4.018, 20.354], [-15.819, 4.971, 22.01], [-15.807, 6.87, 23.68], [-15.834, 6.887, 20.367], [-10.864, 2.111, 22.014], [-10.878, 4.008, 23.689], [-10.847, 4.035, 20.38], [-12.516, 4.974, 22.019], [-12.522, 6.877, 23.679], [-12.5, 6.884, 20.369], [-14.167, 7.832, 22.014], [-14.159, 9.738, 23.668], [-14.172, 9.736, 20.354], [-7.562, 2.11, 22.025], [-7.558, 4.005, 23.706], [-7.567, 4.035, 20.403], [-9.213, 4.972, 22.062], [-9.218, 6.884, 23.717], [-9.197, 6.876, 20.421], [-10.862, 7.836, 22.04], [-10.867, 9.751, 23.678], [-10.849, 9.728, 20.364], [-12.514, 10.694, 22.005], [-12.52, 12.595, 23.669], [-12.512, 12.611, 20.354], [-0.021, -0.005, 16.985], [-2.605, 3.68, 16.984], [-4.486, -0.385, 16.983], [-6.402, -4.487, 16.976], [-5.176, 7.37, 16.97], [-7.065, 3.248, 16.976], [-8.975, -0.81, 16.979], [-6.846, 0.67, 15.361], [-9.444, 4.355, 15.395], [-3.066, 8.87, 15.36], [-4.961, 4.772, 15.372], [-8.756, -3.398, 15.368], [-2.364, 1.1, 15.367], [-4.256, -2.988, 15.392], [-9.203, 1.771, 12.824], [-8.495, -5.995, 12.824], [-2.124, -1.499, 12.824], [-7.315, 5.858, 12.824], [-2.832, 6.267, 12.824], [-4.72, 2.18, 12.824], [-6.607, -1.907, 12.824], [-4.484, -0.409, 11.214], [-7.079, 3.27, 11.214], [-8.967, -0.817, 11.214], [-2.596, 3.678, 11.214], [-6.371, -4.496, 11.214], [0.0, 0.0, 11.214], [-5.192, 7.357, 11.214], [-6.843, 0.681, 8.619], [-9.439, 4.36, 8.619], [-3.068, 8.856, 8.619], [-4.956, 4.768, 8.619], [-8.731, -3.406, 8.619], [-2.36, 1.09, 8.619], [-4.248, -2.997, 8.619], [-2.124, -1.499, 7.0], [-4.72, 2.18, 7.0], [-6.607, -1.907, 7.0], [-8.495, -5.995, 7.0], [-7.315, 5.858, 7.0], [-9.203, 1.771, 7.0], [-2.832, 6.267, 7.0]]}, "structure_after_dft": {"cell_A": [[-3.304, 11.444, 0.0], [-8.259, -8.583, 0.0], [0.0, 0.0, 30.717]], "symbols": ["Mo", "Se", "Se", "Mo", "Se", "Se", "Mo", "Se", "Se", "Mo", "Se", "Se", "Mo", "Se", "Se", "Mo", "Se", "Se", "Mo", "Se", "Se", "Mo", "Se", "Se", "Mo", "Se", "Se", "Mo", "Se", "Se", "Mo", "Se", "Se", "Mo", "Se", "Se", "Mo", "Se", "Se", "Bi", "Bi", "Bi", "Bi", "Bi", "Bi", "Bi", "Bi", "Bi", "Bi", "Bi", "Bi", "Bi", "Bi", "Bi", "Bi", "Bi", "Bi", "Bi", "Bi", "Bi", "Bi", "Bi", "Bi", "Bi", "Bi", "Bi", "Bi", "Bi", "Bi", "Bi", "Bi", "Bi", "Bi", "Bi", "Bi", "Bi", "Bi", "Bi", "Bi", "Bi", "Bi"], "positions_A": [[-14.166, -3.614, 21.996], [-14.142, -1.703, 23.652], [-14.189, -1.714, 20.346], [-15.812, -0.75, 22.018], [-15.811, 1.184, 23.631], [-15.814, 1.126, 20.317], [-17.464, 2.114, 21.953], [-17.463, 4.022, 23.604], [-17.475, 4.02, 20.282], [-12.512, -0.752, 21.959], [-12.511, 1.16, 23.605], [-12.516, 1.15, 20.285], [-14.163, 2.112, 21.948], [-14.168, 4.021, 23.6], [-14.159, 4.019, 20.276], [-15.816, 4.972, 21.938], [-15.798, 6.867, 23.614], [-15.838, 6.891, 20.296], [-10.864, 2.113, 21.946], [-10.884, 4.006, 23.628], [-10.839, 4.041, 20.314], [-12.513, 4.976, 21.952], [-12.523, 6.88, 23.614], [-12.492, 6.886, 20.296], [-14.163, 7.832, 21.943], [-14.154, 9.74, 23.598], [-14.173, 9.739, 20.277], [-7.558, 2.114, 21.957], [-7.554, 4.001, 23.651], [-7.57, 4.045, 20.344], [-9.211, 4.976, 22.015], [-9.219, 6.889, 23.669], [-9.189, 6.876, 20.368], [-10.857, 7.836, 21.981], [-10.866, 9.759, 23.61], [-10.846, 9.727, 20.294], [-12.512, 10.696, 21.933], [-12.518, 12.596, 23.598], [-12.511, 12.614, 20.278], [-0.011, -0.028, 16.975], [-2.591, 3.676, 16.984], [-4.49, -0.38, 16.982], [-6.41, -4.486, 16.935], [-5.144, 7.376, 16.955], [-7.064, 3.227, 16.957], [-8.979, -0.811, 16.97], [-6.846, 0.653, 15.324], [-9.443, 4.34, 15.362], [-3.047, 8.864, 15.306], [-4.95, 4.761, 15.356], [-8.765, -3.39, 15.325], [-2.356, 1.094, 15.352], [-4.235, -2.982, 15.373], [-9.203, 1.771, 12.876], [-8.495, -5.995, 12.876], [-2.124, -1.499, 12.876], [-7.315, 5.858, 12.876], [-2.832, 6.267, 12.876], [-4.72, 2.18, 12.876], [-6.607, -1.907, 12.876], [-4.484, -0.409, 11.263], [-7.079, 3.27, 11.263], [-8.967, -0.817, 11.263], [-2.596, 3.678, 11.263], [-6.371, -4.496, 11.263], [0.0, 0.0, 11.263], [-5.192, 7.357, 11.263], [-6.843, 0.681, 8.784], [-9.439, 4.36, 8.784], [-3.068, 8.856, 8.784], [-4.956, 4.768, 8.784], [-8.731, -3.406, 8.784], [-2.36, 1.09, 8.784], [-4.248, -2.997, 8.784], [-2.124, -1.499, 7.164], [-4.72, 2.18, 7.164], [-6.607, -1.907, 7.164], [-8.495, -5.995, 7.164], [-7.315, 5.858, 7.164], [-9.203, 1.771, 7.164], [-2.832, 6.267, 7.164]]}}, {"contact_thickness": "8 planes", "contact_strains": [-0.0039, -0.0039], "area_A2": 122.88, "weight": 0.5, "values": {"electron_barrier_eV": 0.28, "hole_barrier_eV": 1.525, "work_function_of_slab_underside_eV": 4.05, "vacuum_level_change_on_adding_sheet_eV": 0.051, "rigid_work_of_separation_J_per_m2": 0.291, "spacing_between_outer_planes_A": 3.326}, "largest_force_eV_per_A": 0.018, "structure_from_learned_potential": {"cell_A": [[-3.304, 11.444, 0.0], [-8.259, -8.583, 0.0], [0.0, 0.0, 34.872]], "symbols": ["Mo", "Se", "Se", "Mo", "Se", "Se", "Mo", "Se", "Se", "Mo", "Se", "Se", "Mo", "Se", "Se", "Mo", "Se", "Se", "Mo", "Se", "Se", "Mo", "Se", "Se", "Mo", "Se", "Se", "Mo", "Se", "Se", "Mo", "Se", "Se", "Mo", "Se", "Se", "Mo", "Se", "Se", "Bi", "Bi", "Bi", "Bi", "Bi", "Bi", "Bi", "Bi", "Bi", "Bi", "Bi", "Bi", "Bi", "Bi", "Bi", "Bi", "Bi", "Bi", "Bi", "Bi", "Bi", "Bi", "Bi", "Bi", "Bi", "Bi", "Bi", "Bi", "Bi", "Bi", "Bi", "Bi", "Bi", "Bi", "Bi", "Bi", "Bi", "Bi", "Bi", "Bi", "Bi", "Bi", "Bi", "Bi", "Bi", "Bi", "Bi", "Bi", "Bi", "Bi", "Bi", "Bi", "Bi", "Bi", "Bi", "Bi"], "positions_A": [[-14.159, -3.627, 26.208], [-14.146, -1.717, 27.863], [-14.172, -1.724, 24.562], [-15.806, -0.761, 26.22], [-15.807, 1.159, 27.851], [-15.806, 1.126, 24.541], [-17.459, 2.098, 26.183], [-17.459, 4.006, 27.834], [-17.466, 4.005, 24.522], [-12.505, -0.765, 26.185], [-12.506, 1.145, 27.834], [-12.507, 1.14, 24.522], [-14.156, 2.099, 26.178], [-14.161, 4.006, 27.832], [-14.154, 4.006, 24.518], [-15.81, 4.959, 26.174], [-15.8, 6.858, 27.842], [-15.824, 6.873, 24.529], [-10.856, 2.1, 26.177], [-10.868, 3.997, 27.85], [-10.841, 4.021, 24.54], [-12.507, 4.962, 26.182], [-12.513, 6.866, 27.841], [-12.494, 6.872, 24.53], [-14.159, 7.82, 26.177], [-14.151, 9.726, 27.831], [-14.162, 9.724, 24.517], [-7.553, 2.097, 26.186], [-7.55, 3.994, 27.863], [-7.558, 4.02, 24.562], [-9.205, 4.959, 26.219], [-9.208, 6.871, 27.872], [-9.19, 6.864, 24.579], [-10.854, 7.824, 26.2], [-10.858, 9.738, 27.839], [-10.841, 9.718, 24.525], [-12.505, 10.682, 26.168], [-12.511, 12.584, 27.831], [-12.504, 12.598, 24.517], [-0.021, -0.006, 21.147], [-2.602, 3.68, 21.145], [-4.487, -0.383, 21.145], [-6.4, -4.484, 21.136], [-5.175, 7.372, 21.134], [-7.066, 3.249, 21.138], [-8.974, -0.808, 21.143], [-6.847, 0.672, 19.52], [-9.445, 4.356, 19.554], [-3.065, 8.869, 19.52], [-4.96, 4.773, 19.533], [-8.755, -3.395, 19.526], [-2.365, 1.099, 19.526], [-4.252, -2.986, 19.55], [-9.203, 1.771, 16.993], [-8.495, -5.995, 16.993], [-2.124, -1.499, 16.993], [-7.315, 5.858, 16.993], [-2.832, 6.267, 16.993], [-4.72, 2.18, 16.993], [-6.607, -1.907, 16.993], [-4.484, -0.409, 15.382], [-7.079, 3.27, 15.382], [-8.967, -0.817, 15.382], [-2.596, 3.678, 15.382], [-6.371, -4.496, 15.382], [0.0, 0.0, 15.382], [-5.192, 7.357, 15.382], [-6.843, 0.681, 12.833], [-9.439, 4.36, 12.833], [-3.068, 8.856, 12.833], [-4.956, 4.768, 12.833], [-8.731, -3.406, 12.833], [-2.36, 1.09, 12.833], [-4.248, -2.997, 12.833], [-2.124, -1.499, 11.223], [-4.72, 2.18, 11.223], [-6.607, -1.907, 11.223], [-8.495, -5.995, 11.223], [-7.315, 5.858, 11.223], [-9.203, 1.771, 11.223], [-2.832, 6.267, 11.223], [-4.484, -0.409, 8.623], [-7.079, 3.27, 8.623], [-8.967, -0.817, 8.623], [-2.596, 3.678, 8.623], [-6.371, -4.496, 8.623], [0.0, 0.0, 8.623], [-5.192, 7.357, 8.623], [-3.068, 8.856, 7.0], [-2.36, 1.09, 7.0], [-4.248, -2.997, 7.0], [-9.439, 4.36, 7.0], [-4.956, 4.768, 7.0], [-6.843, 0.681, 7.0], [-8.731, -3.406, 7.0]]}, "structure_after_dft": {"cell_A": [[-3.304, 11.444, 0.0], [-8.259, -8.583, 0.0], [0.0, 0.0, 34.872]], "symbols": ["Mo", "Se", "Se", "Mo", "Se", "Se", "Mo", "Se", "Se", "Mo", "Se", "Se", "Mo", "Se", "Se", "Mo", "Se", "Se", "Mo", "Se", "Se", "Mo", "Se", "Se", "Mo", "Se", "Se", "Mo", "Se", "Se", "Mo", "Se", "Se", "Mo", "Se", "Se", "Mo", "Se", "Se", "Bi", "Bi", "Bi", "Bi", "Bi", "Bi", "Bi", "Bi", "Bi", "Bi", "Bi", "Bi", "Bi", "Bi", "Bi", "Bi", "Bi", "Bi", "Bi", "Bi", "Bi", "Bi", "Bi", "Bi", "Bi", "Bi", "Bi", "Bi", "Bi", "Bi", "Bi", "Bi", "Bi", "Bi", "Bi", "Bi", "Bi", "Bi", "Bi", "Bi", "Bi", "Bi", "Bi", "Bi", "Bi", "Bi", "Bi", "Bi", "Bi", "Bi", "Bi", "Bi", "Bi", "Bi", "Bi", "Bi"], "positions_A": [[-14.156, -3.626, 26.112], [-14.134, -1.715, 27.768], [-14.181, -1.726, 24.462], [-15.803, -0.76, 26.133], [-15.802, 1.173, 27.746], [-15.805, 1.114, 24.431], [-17.455, 2.102, 26.068], [-17.454, 4.01, 27.718], [-17.467, 4.009, 24.398], [-12.504, -0.765, 26.073], [-12.502, 1.148, 27.719], [-12.506, 1.138, 24.4], [-14.154, 2.1, 26.062], [-14.159, 4.009, 27.714], [-14.15, 4.007, 24.39], [-15.807, 4.961, 26.053], [-15.789, 6.855, 27.73], [-15.829, 6.88, 24.411], [-10.854, 2.103, 26.061], [-10.876, 3.994, 27.744], [-10.83, 4.03, 24.429], [-12.505, 4.964, 26.066], [-12.514, 6.868, 27.728], [-12.484, 6.875, 24.411], [-14.155, 7.821, 26.058], [-14.145, 9.728, 27.712], [-14.164, 9.727, 24.392], [-7.551, 2.102, 26.073], [-7.545, 3.989, 27.767], [-7.562, 4.034, 24.461], [-9.203, 4.963, 26.131], [-9.211, 6.878, 27.783], [-9.18, 6.863, 24.485], [-10.848, 7.826, 26.095], [-10.857, 9.748, 27.725], [-10.837, 9.716, 24.407], [-12.502, 10.684, 26.048], [-12.51, 12.583, 27.713], [-12.502, 12.603, 24.393], [-0.012, -0.027, 21.105], [-2.591, 3.676, 21.113], [-4.49, -0.379, 21.112], [-6.411, -4.484, 21.065], [-5.144, 7.377, 21.084], [-7.063, 3.226, 21.086], [-8.978, -0.811, 21.098], [-6.846, 0.653, 19.452], [-9.444, 4.342, 19.493], [-3.047, 8.865, 19.435], [-4.949, 4.762, 19.485], [-8.766, -3.39, 19.454], [-2.357, 1.094, 19.48], [-4.236, -2.981, 19.502], [-9.203, 1.771, 17.015], [-8.495, -5.995, 17.015], [-2.124, -1.499, 17.015], [-7.315, 5.858, 17.015], [-2.832, 6.267, 17.015], [-4.72, 2.18, 17.015], [-6.607, -1.907, 17.015], [-4.484, -0.409, 15.399], [-7.079, 3.27, 15.399], [-8.967, -0.817, 15.399], [-2.596, 3.678, 15.399], [-6.371, -4.496, 15.399], [0.0, 0.0, 15.399], [-5.192, 7.357, 15.399], [-6.843, 0.681, 12.954], [-9.439, 4.36, 12.954], [-3.068, 8.856, 12.954], [-4.956, 4.768, 12.954], [-8.731, -3.406, 12.954], [-2.36, 1.09, 12.954], [-4.248, -2.997, 12.954], [-2.124, -1.499, 11.339], [-4.72, 2.18, 11.339], [-6.607, -1.907, 11.339], [-8.495, -5.995, 11.339], [-7.315, 5.858, 11.339], [-9.203, 1.771, 11.339], [-2.832, 6.267, 11.339], [-4.484, -0.409, 8.862], [-7.079, 3.27, 8.862], [-8.967, -0.817, 8.862], [-2.596, 3.678, 8.862], [-6.371, -4.496, 8.862], [0.0, 0.0, 8.862], [-5.192, 7.357, 8.862], [-3.068, 8.856, 7.242], [-2.36, 1.09, 7.242], [-4.248, -2.997, 7.242], [-9.439, 4.36, 7.242], [-4.956, 4.768, 7.242], [-6.843, 0.681, 7.242], [-8.731, -3.406, 7.242]]}}], "notes_on_the_results": {"notes": ["in the slab's own method the sheet's conduction edge lies at +0.08 eV from the Fermi level, so with 0.1 eV of smearing electrons enter that band and hold the Fermi level there; the electron barrier uses HSE06's edge with its spin–orbit shift, which lies at +0.20 eV from that one"]}, "run_times": ["starting structure from the learned potential PET-MAD, 2 runs (81 to 95 atoms): 26 to 29 s each on 16 vCPUs (Intel Xeon).", "r²SCAN+rVV10 relaxation in our DFT code, 2 runs (81 to 95 atoms): 942 to 1,527 s each on 16 vCPUs (AMD EPYC).", "r²SCAN+rVV10 single point in our DFT code, 2 runs (81 to 95 atoms): 100 to 148 s each on 60 vCPUs (AMD EPYC).", "r²SCAN+rVV10 single points on the whole and its two parts in our DFT code, 2 runs (81 to 95 atoms): 209 to 216 s each on 16 vCPUs (AMD EPYC)."]}